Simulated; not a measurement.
{"fragment": "cyclo[CH2CH2CH2CHCHCH]", "formula": "C6H9", "face": "Mo₅Si₃(110)", "about": "Part of a network of reactions for the thermal atomic layer deposition of Mo5Si3 on itself. The slab was cut from the crystal at rev-vdW-DF2's lattice (a = 9.661, c = 4.905 Å), and is 6.8 Å thick, with its lowest 39% of atoms held and Si outermost. In rev-vdW-DF2 it had the lowest surface energy of 18 endings of 3 low-index faces that aren't polar, each in its smallest cell, at chemical potentials midway between those of the film's equilibria with its two neighbouring solids. In rev-vdW-DF2's tests of this slab with Cl, CO and an adatom, a finer k-mesh than the energies' moved an energy of adsorption by up to 0.01 eV (0.7%), a wider cell (where the site was the same) by 0.010 eV (0.5%), and more held layers by 0.11 eV (5.8%), where the percentages are of those energies' mean size.", "method": "Plane-wave PAW DFT. rev-vdW-DF2 made the structures and vibrations, from starts that learned potentials proposed, and r²SCAN+rVV10, optB88-vdW and RPBE are single points on those structures. optB88-vdW is close kin to rev-vdW-DF2, so their agreement shows little, and RPBE has no dispersion, so it binds large fragments too weakly. A star marks what is adsorbed. Each fragment is alone in its cell on a clean face, where a film that grows is crowded and rough. Energies are electronic, with no zero-point energy unless they say so. The slab is Mo30Si24, with its lowest 21 atoms held, in a cell of 1.01 nm² by 25 Å, with a dipole correction. Its k-mesh is 2×2 shifted for structures and 3×3 for energies, which are extrapolated from a Gaussian smearing of 0.2 eV. Each energy had a search for lower electronic states. rev-vdW-DF2's also tested for a magnet, and the other methods have spin only where it found one. Free molecules and solids were relaxed in rev-vdW-DF2 too, in cells and meshes of their own, and each method has one cutoff for them and the slab. Atoms count as bonded within 1.22 times the sum of their covalent radii plus 0.1 Å, and hollows of different stacking aren't told apart. Wavenumbers are with the slab held still, so by the reduced mass the stretch of a bond to one of its atoms is too low, by up to about half where that atom is much the lighter.", "search": "The learned potential PET-MAD relaxed 112 starts, which were made by docking it at random sites. It then tried 96 changes to the lowest. Another learned potential relaxed 144 more starts. DFT relaxed 5 of the proposed structures.", "known_errors": ["Against 9 binding energies of H, O and small molecules on Ru, Rh and Ir, derived from measurements, the mean absolute error was 0.33 eV (29% of the mean size) in rev-vdW-DF2, 0.49 (43%) in r²SCAN+rVV10, 0.33 (29%) in optB88-vdW and 0.29 (25%) in RPBE. In rev-vdW-DF2, all of them were too strong. RPBE's error is mostly that of NH₃ and two alkanes, which it binds too weakly or not at all. In rev-vdW-DF2, 7 differences between them of over 0.2 eV (0.61 on average) were 25% off, and 100% had the right sign. So rev-vdW-DF2 missed our pass mark (0.2 eV and 25%, with differences under 50% off and 85% right in sign). Trends between faces are barely tested. No measured case had a halogen, a precursor or a large ligand, or was on Mo or a compound.", "A random 75 early fragments were searched again, about three times as hard and from another seed. In rev-vdW-DF2 that found a state over 0.1 eV lower (3% of a mean formation energy) in 6 of them, by at most 0.8 eV. The larger ones among them had had about 50 to 65 starts on PET-MAD, where later ones have 112."], "first_starts_that_became_something_else_on_PET-MAD": {"[CH]1[CH]2[CH2][CH2][CH2][CH]12*": 2, "cyclo[CCHCH2CH2CH2CH]* + H*": 1}, "formation_energy_eV": {"reaction": "6 CH4(g) → cyclo[CH2CH2CH2CHCHCH]* + 7.5 H2(g)", "rev-vdW-DF2": 4.51, "r²SCAN+rVV10": 5.15, "optB88-vdW": 4.51, "RPBE": 6.55, "range": "2.04 eV, 39% of their mean size (0.64 eV without RPBE)", "signs": "agree"}, "in_rev-vdW-DF2": {"bonded": "C to 1 Si (×2); C to 1 Mo", "bonds_to_the_slab_Å": {"C1–Si(s)": [1.92], "C3–Si(s)": [1.92], "C14–Mo(s)": [2.34]}, "own_bonds_Å": {"C1–C3": 1.54, "C3–C5": 1.53, "C5–C8": 1.53, "C8–C11": 1.53, "C1–C14": 1.54, "C11–C14": 1.53}, "bader_charge_e": -1.48, "bader_charges_e": {"C1": -0.62, "C3": -0.61, "C5": 0.04, "C8": 0.04, "C11": 0.04, "C14": -0.25}, "work_function_eV": {"clean": 4.92, "with_it": 4.46}, "d_band_centre_of_the_bonded_atoms_when_clean_eV": -0.32, "largest_move_of_a_slab_atom_Å": 0.17, "poses_and_their_eV_above_it_on_the_structures_mesh": [["C to 1 Si (×2); C to 1 Mo", 0.0], ["C to 1 Mo; C to 1 Si (×2)", 0.16], ["C to 1 Si (×2); C to 1 Mo", 0.23], ["C to 1 Si", 0.38]], "structure_Å": "C1 0.00 0.00 1.72; H2 -0.36 0.55 2.62; C3 1.45 -0.48 1.89; H4 2.11 0.36 2.18; C5 1.59 -1.64 2.88; H6 2.64 -1.96 2.94; H7 1.32 -1.26 3.89; C8 0.68 -2.82 2.53; H9 0.72 -3.58 3.32; H10 1.06 -3.30 1.61; C11 -0.76 -2.36 2.31; H12 -1.39 -3.21 1.98; H13 -1.17 -2.03 3.28; C14 -0.89 -1.19 1.33; H15 -1.94 -0.84 1.36; Si(s) -0.04 0.95 0.06; Si(s) 1.88 -0.86 0.06; Mo(s) -0.57 -1.55 -0.96"}, "run_times": ["a search for a fragment's poses with the learned potential PET-MAD (69 atoms): 487 s on 16 vCPUs (AMD EPYC).", "relaxations with a learned potential, and not DFT (69 atoms): 28 s on one shared H100.", "rev-vdW-DF2 relaxation of a slab, 6 runs (54 to 69 atoms): 20 to 271 s each on 16 vCPUs (AMD EPYC, Intel Xeon).", "rev-vdW-DF2 single point on a slab, with a search for lower electronic states, 3 runs (54 to 69 atoms): 17 to 355 s each on 16 vCPUs (AMD EPYC, Intel Xeon).", "r²SCAN+rVV10 single point on a slab, with a search for lower electronic states, 2 runs (54 to 69 atoms): 51 to 122 s each on 16 vCPUs (AMD EPYC).", "optB88-vdW single point on a slab, with a search for lower electronic states, 2 runs (54 to 69 atoms): 41 to 69 s each on 16 vCPUs (Intel Xeon).", "RPBE single point on a slab, with a search for lower electronic states, 2 runs (54 to 69 atoms): 41 to 44 s each on 16 vCPUs (Intel Xeon).", "rev-vdW-DF2 force constants of an adsorbate by finite differences in the DFT code, 3 runs (69 atoms): 385 to 868 s each on 16 vCPUs (AMD EPYC, Intel Xeon)."]}